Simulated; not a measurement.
{"material": "amorphous SiO₂/largely crystalline HfO₂ with an oxide layer of 50% Sc and 50% Ta, at 10.9×10¹⁴ cations/cm²", "family": "thinner and thicker dipole layers between amorphous silica and largely crystalline hafnia", "design": {"dopant": "Ta", "codopant": "Sc", "share": 50, "cations": 12}, "added_cations_1e14_per_cm2": {"Sc": 5.44, "Ta": 5.44}, "method": "Learned potentials made this structure. NEP89 quenched the two films, and PET-MAD relaxed them, and then, with every mass set to 25 u, melted the middle of the stack at 5000 K, held it at 3200 K for 4.5 ps, cooled it to 1400 K in 9 ps and then to 100 K, and relaxed it. r²SCAN at 500 eV (PAW, Γ point, dipole correction) then relaxed it for up to 12 steps, towards 0.12 eV/Å. Atoms tagged 0 stayed where the potentials put them, and those tagged 2 moved as one body. The undoped stacks' and crystalline oxides' values were calculated beforehand in the DFT code, with the same PAW files. A threshold shift is the vacuum step of a blank, which is the same stack with a layer of HfO₂, less this stack's. The blank's layer has as many cations as this one. What HSE06 adds to the blank is taken from a blank with eight. No cell was tested for whether bonds still join the silica to the hafnia.", "check_against_measurements": "At this dose the method failed its check. With La, Al and Y, mean shifts from the blank were 0.37 V off, where predicting no shift gives 0.29, though the three came out in the measured order. From the stack with no layer, which wasn't the check's zero, they were 0.20 V off. The measured values were interpolated or scaled from other doses, and the other elements and quantities are unchecked at this one. Measured with Sc alone, in other stacks: −0.05 V for a whole film of its oxide, with fixed charge taken out (Adachi et al., ECS Transactions 11(4), 157, 2007). Measured with Ta alone, in other stacks: about +0.1 V from a cap of unknown dose (Sato et al., VLSI Symposium 2008).", "limits": "There is no silicon channel, gate metal or fixed charge, and the layer was put at the interface by hand. The potentials have no explicit long-range electrostatics. PET-MAD's energies favour large dipoles more than r²SCAN's do, so it probably exaggerates differences between layers. The slab's free faces can set its gap. The melt's height is fixed by an assumed volume for each oxide, which the added thickness mostly repeats.", "note": "This is one small glass. Its step scatters from glass to glass by 0.6 to 1.2 V, depending on the layer, so only the mean of many is a prediction. A state's shares are as the DFT code divides it among the atoms, and another division would give other shares.", "zero_of_the_shifts": "The blank only adds HfO₂ to HfO₂, which should shift nothing, yet its vacuum step lies 0.41 ± 0.05 V from that of the stack with no layer, for an unknown cause. So the zero of these shifts is unsure by about that much, and those from the blank were mostly more negative than the measured ones. This layer's mean shift is negative from the blank and positive from the stack with no layer, so the calculation doesn't show which way it moves a threshold.", "threshold_shift_of_all_cells_V": {"mean": -0.111, "standard_error": 0.075, "cells": 128, "mean_from_the_stack_with_no_layer": 0.299}, "r2SCAN": {"vacuum_step_hafnia_less_silica_eV": -1.87, "slab_gap_eV": 3.902, "highest_filled_state_shares": {"O": 0.95, "Si": 0.0, "Hf": 0.02, "Ta": 0.01, "Sc": 0.02}, "lowest_empty_state_shares": {"O": 0.37, "Si": 0.0, "Hf": 0.19, "Ta": 0.38, "Sc": 0.05}, "threshold_shift_V": 0.066, "largest_force_left_eV_per_angstrom": 0.246, "dopants": {"Sc": {"effective_coordination_number": 4.59, "oxygen_bond_angstrom": 2.05, "share_of_its_oxygens_on_Si": 0.21, "share_of_its_oxygens_on_Hf": 0.33}, "Ta": {"effective_coordination_number": 4.59, "oxygen_bond_angstrom": 1.919, "share_of_its_oxygens_on_Si": 0.22, "share_of_its_oxygens_on_Hf": 0.37}}, "Si_O_Si_bridges": 43, "oxygens_on_one_Si": 10, "O_O_bonds": 0}, "structure_from_the_learned_potentials": {"cell_angstrom": [10.5, 10.5, 31.0], "elements": "O O Si O O O O Si O O O Si O O O Si O Si Si O O O O O O O Si O Si Si O O O Si O O Si O Si O Si O O O O Si O O Si O Si O O O O Si O O Si O O Si Si O O Si Si O Si Si O O O O Hf O O O O O O O O O Hf Hf O Hf Hf O O Hf O Hf O O O Hf O Hf Hf O O O O O O Hf Hf O O O Hf Hf O O Hf O Hf O O Hf O O O Hf O O O O Hf Hf O Hf O O O Hf O O O O Hf Hf Ta O O O O O O O Sc O O O O O Ta Sc O Sc O O O Ta O Ta O Sc O Sc O Ta Sc O O Ta O O", "tags": "100010011000011001001011001001101010111110011001111100111000010011110011221211122212221211122112112121212221221112121211222212211112221121112121111111111111111111111111111111111111", "positions_angstrom": [[6.404, 9.126, 10.106], [10.329, 9.98, 5.695], [3.38, 1.358, 6.398], [6.757, 5.049, 8.592], [0.81, 9.218, 10.13], [6.169, 8.656, 5.895], [4.841, 9.188, 8.077], [3.788, 9.225, 12.148], [3.332, 5.489, 12.695], [3.032, 5.545, 5.47], [8.821, 7.913, 5.771], [7.364, 7.682, 6.438], [7.902, 3.769, 6.623], [8.346, 7.489, 10.587], [3.881, 9.615, 10.565], [0.332, 0.782, 6.514], [10.494, 8.426, 7.803], [4.173, 2.08, 9.402], [10.331, 9.633, 8.893], [9.469, 2.91, 8.619], [9.187, 4.236, 10.932], [4.723, 3.605, 9.219], [4.857, 5.885, 10.438], [5.362, 0.982, 9.596], [10.488, 4.592, 6.915], [1.016, 7.548, 5.504], [10.231, 3.516, 9.945], [3.54, 8.05, 6.132], [9.413, 3.357, 7.059], [3.808, 6.482, 11.526], [2.472, 3.114, 12.779], [0.295, 0.471, 8.117], [0.499, 2.363, 10.885], [10.304, 8.426, 6.173], [5.059, 0.864, 16.384], [1.853, 0.997, 6.078], [1.374, 8.107, 11.212], [4.514, 7.759, 12.27], [5.527, 4.581, 15.377], [8.16, 1.872, 11.368], [1.918, 2.06, 11.729], [9.912, 2.078, 6.191], [6.963, 6.157, 6.135], [6.58, 4.048, 11.067], [0.857, 4.563, 9.395], [3.625, 4.202, 6.236], [1.872, 6.428, 7.636], [4.293, 10.289, 13.205], [7.742, 8.506, 9.49], [2.495, 7.039, 10.697], [5.763, 4.677, 9.844], [1.325, 0.839, 12.685], [3.558, 1.579, 8.005], [3.666, 2.724, 5.547], [4.217, 3.945, 14.671], [5.104, 9.874, 9.54], [4.735, 9.966, 19.906], [4.324, 0.111, 5.931], [2.386, 6.914, 6.152], [5.187, 4.408, 6.604], [7.48, 7.823, 8.038], [9.11, 7.876, 11.994], [4.714, 9.126, 6.476], [2.556, 3.998, 7.46], [0.128, 7.3, 11.831], [7.948, 3.43, 11.672], [2.904, 4.332, 13.766], [3.059, 1.907, 10.585], [6.7, 4.818, 6.981], [1.29, 4.928, 7.871], [7.962, 3.659, 13.27], [8.791, 9.755, 9.32], [6.441, 5.809, 25.466], [1.191, 8.563, 23.705], [1.475, 1.488, 18.017], [1.183, 5.835, 23.514], [6.794, 1.858, 18.61], [9.987, 9.985, 21.84], [8.132, 4.534, 19.83], [4.695, 8.565, 23.693], [4.694, 0.59, 23.508], [6.442, 0.559, 25.461], [6.417, 7.254, 21.514], [2.939, 5.81, 25.46], [9.944, 9.683, 24.003], [8.19, 1.846, 25.098], [3.018, 4.787, 21.876], [8.19, 7.095, 25.095], [1.139, 0.934, 21.449], [2.873, 10.033, 21.776], [0.276, 6.548, 16.69], [4.691, 1.848, 25.092], [4.69, 3.313, 23.703], [4.64, 0.872, 21.44], [6.467, 2.006, 21.447], [9.941, 8.248, 25.53], [2.971, 8.294, 17.983], [8.143, 0.917, 21.553], [6.439, 8.25, 25.517], [4.744, 6.065, 21.348], [4.691, 7.1, 25.087], [9.867, 7.268, 21.586], [6.439, 3.0, 25.527], [6.422, 9.938, 21.859], [1.187, 3.31, 23.702], [9.938, 5.806, 25.466], [8.197, 8.56, 23.705], [9.869, 8.8, 20.07], [9.936, 4.43, 23.995], [9.938, 2.998, 25.523], [4.56, 2.137, 19.691], [1.322, 4.861, 20.01], [8.178, 6.043, 21.325], [2.938, 4.431, 23.995], [1.114, 10.252, 19.768], [2.944, 8.249, 25.516], [2.746, 8.927, 19.874], [9.944, 0.557, 25.474], [10.059, 3.649, 19.911], [3.102, 7.324, 21.187], [2.939, 2.999, 25.522], [2.944, 9.682, 23.991], [8.197, 0.584, 23.517], [4.692, 5.835, 23.51], [9.932, 4.762, 21.76], [1.189, 1.846, 25.094], [2.946, 0.558, 25.459], [3.144, 0.498, 18.242], [6.424, 4.723, 21.822], [1.057, 7.708, 19.821], [2.96, 3.544, 20.163], [6.441, 4.431, 23.997], [8.188, 3.306, 23.703], [1.188, 7.097, 25.094], [2.973, 2.073, 21.675], [5.166, 7.331, 19.22], [8.188, 5.834, 23.513], [1.188, 6.272, 21.388], [10.273, 4.36, 18.071], [8.215, 7.549, 19.716], [1.187, 0.588, 23.513], [6.667, 3.458, 15.564], [6.448, 9.682, 23.992], [6.534, 8.731, 20.066], [8.416, 2.788, 14.939], [5.968, 5.854, 14.428], [1.263, 2.33, 19.94], [6.616, 9.098, 14.404], [5.114, 8.036, 16.179], [2.773, 9.543, 15.316], [0.272, 9.166, 15.075], [2.169, 8.918, 12.403], [1.443, 4.757, 16.707], [6.547, 9.867, 18.124], [2.383, 3.253, 17.906], [2.831, 6.268, 16.633], [4.648, 4.72, 19.828], [7.923, 7.022, 16.214], [4.449, 6.932, 17.44], [1.59, 7.964, 16.43], [9.668, 1.772, 18.62], [9.595, 0.839, 12.161], [1.703, 4.604, 14.773], [9.76, 2.059, 21.394], [9.169, 9.455, 12.233], [5.168, 0.76, 18.206], [9.59, 9.571, 18.021], [8.395, 0.531, 17.945], [1.147, 1.206, 16.026], [9.125, 5.616, 17.043], [5.286, 5.273, 16.868], [4.885, 9.865, 15.063], [9.414, 4.107, 15.694], [7.122, 7.352, 14.61], [6.311, 3.466, 20.027], [9.551, 1.572, 13.978], [8.248, 1.256, 16.241], [1.341, 0.015, 14.603], [8.377, 7.104, 13.225], [8.16, 10.202, 19.989]]}, "structure_after_r2SCAN": {"cell_angstrom": [10.5, 10.5, 31.0], "elements": "O O Si O O O O Si O O O Si O O O Si O Si Si O O O O O O O Si O Si Si O O O Si O O Si O Si O Si O O O O Si O O Si O Si O O O O Si O O Si O O Si Si O O Si Si O Si Si O O O O Hf O O O O O O O O O Hf Hf O Hf Hf O O Hf O Hf O O O Hf O Hf Hf O O O O O O Hf Hf O O O Hf Hf O O Hf O Hf O O Hf O O O Hf O O O O Hf Hf O Hf O O O Hf O O O O Hf Hf Ta O O O O O O O Sc O O O O O Ta Sc O Sc O O O Ta O Ta O Sc O Sc O Ta Sc O O Ta O O", "tags": "100010011000011001001011001001101010111110011001111100111000010011110011221211122212221211122112112121212221221112121211222212211112221121112121111111111111111111111111111111111111", "positions_angstrom": [[6.404, 9.132, 10.107], [10.329, 9.98, 5.695], [3.38, 1.358, 6.398], [6.757, 5.049, 8.592], [0.813, 9.216, 10.12], [6.169, 8.656, 5.895], [4.841, 9.188, 8.077], [3.718, 9.25, 12.092], [3.55, 5.385, 12.445], [3.032, 5.545, 5.47], [8.821, 7.913, 5.771], [7.364, 7.682, 6.438], [7.902, 3.769, 6.623], [8.344, 7.474, 10.552], [3.876, 9.672, 10.54], [0.332, 0.782, 6.514], [10.494, 8.426, 7.803], [4.199, 2.086, 9.378], [10.331, 9.633, 8.893], [9.469, 2.91, 8.619], [9.141, 4.288, 10.877], [4.723, 3.605, 9.219], [4.919, 6.027, 10.274], [5.393, 0.993, 9.569], [10.488, 4.592, 6.915], [1.016, 7.548, 5.504], [10.213, 3.566, 9.924], [3.54, 8.05, 6.132], [9.413, 3.357, 7.059], [3.876, 6.538, 11.402], [2.482, 3.089, 12.761], [0.295, 0.471, 8.117], [0.511, 2.434, 10.839], [10.304, 8.426, 6.173], [5.1, 1.061, 16.082], [1.853, 0.997, 6.078], [1.344, 8.069, 11.172], [4.496, 7.821, 12.234], [5.644, 4.649, 15.199], [8.189, 1.886, 11.206], [1.931, 2.098, 11.65], [9.912, 2.078, 6.191], [6.963, 6.157, 6.135], [6.514, 4.048, 11.015], [0.841, 4.616, 9.393], [3.625, 4.202, 6.236], [1.872, 6.428, 7.636], [3.958, 10.381, 13.21], [7.742, 8.509, 9.481], [2.516, 7.07, 10.644], [5.739, 4.712, 9.798], [1.372, 0.806, 12.478], [3.558, 1.579, 8.005], [3.666, 2.724, 5.547], [4.41, 3.89, 14.464], [5.121, 9.89, 9.52], [4.995, 10.367, 19.585], [4.324, 0.111, 5.931], [2.386, 6.914, 6.152], [5.187, 4.408, 6.604], [7.48, 7.823, 8.038], [9.114, 7.861, 11.955], [4.714, 9.126, 6.476], [2.556, 3.998, 7.46], [0.118, 7.238, 11.774], [7.902, 3.423, 11.539], [3.094, 4.338, 13.595], [3.08, 1.938, 10.537], [6.7, 4.818, 6.981], [1.29, 4.928, 7.871], [7.795, 3.672, 13.126], [8.79, 9.764, 9.316], [6.633, 6.336, 25.031], [1.383, 9.09, 23.27], [1.639, 1.77, 17.591], [1.374, 6.362, 23.079], [7.061, 2.098, 18.268], [10.169, 10.46, 21.435], [8.32, 4.953, 19.422], [4.887, 9.092, 23.259], [4.885, 1.117, 23.074], [6.633, 1.086, 25.026], [6.632, 7.724, 21.236], [3.13, 6.337, 25.025], [10.136, 10.21, 23.568], [8.381, 2.373, 24.663], [3.189, 5.286, 21.424], [8.382, 7.622, 24.661], [1.289, 1.382, 21.011], [3.041, 10.542, 21.346], [0.35, 6.728, 16.298], [4.883, 2.375, 24.657], [4.882, 3.84, 23.268], [4.822, 1.37, 21.022], [6.641, 2.489, 21.038], [10.133, 8.775, 25.095], [3.427, 8.647, 17.734], [8.282, 1.341, 21.096], [6.631, 8.777, 25.082], [4.951, 6.535, 20.91], [4.882, 7.627, 24.652], [10.158, 7.701, 21.15], [6.63, 3.527, 25.092], [6.653, 10.426, 21.455], [1.379, 3.838, 23.268], [10.13, 6.333, 25.031], [8.389, 9.087, 23.27], [10.083, 9.173, 19.679], [10.128, 4.957, 23.561], [10.129, 3.525, 25.088], [4.789, 2.562, 19.236], [1.516, 5.318, 19.534], [8.375, 6.484, 20.913], [3.129, 4.958, 23.561], [1.21, 10.681, 19.353], [3.136, 8.776, 25.082], [2.941, 9.479, 19.435], [10.136, 1.084, 25.04], [10.269, 4.116, 19.579], [3.309, 7.82, 20.761], [3.13, 3.526, 25.088], [3.136, 10.209, 23.557], [8.388, 1.111, 23.083], [4.884, 6.362, 23.075], [10.128, 5.22, 21.36], [1.381, 2.373, 24.66], [3.137, 1.085, 25.024], [3.299, 0.778, 18.102], [6.602, 5.19, 21.363], [1.291, 8.145, 19.256], [3.135, 3.956, 19.668], [6.633, 4.958, 23.562], [8.379, 3.833, 23.268], [1.38, 7.624, 24.659], [3.167, 2.563, 21.213], [5.492, 7.602, 18.972], [8.38, 6.361, 23.079], [1.488, 6.743, 20.917], [10.392, 4.555, 17.686], [8.406, 7.932, 19.399], [1.378, 1.115, 23.079], [6.869, 3.67, 15.562], [6.639, 10.21, 23.557], [6.748, 9.112, 19.736], [8.523, 2.912, 14.691], [6.031, 5.898, 14.212], [1.396, 2.764, 19.528], [6.584, 9.224, 14.055], [5.345, 8.006, 15.885], [2.994, 9.281, 15.258], [0.512, 9.319, 14.888], [2.123, 8.88, 12.38], [1.576, 5.022, 16.452], [6.69, 10.109, 17.746], [2.594, 3.524, 17.535], [2.871, 6.516, 16.773], [4.804, 5.153, 19.379], [7.925, 7.169, 16.062], [4.621, 7.074, 17.286], [1.602, 8.21, 16.47], [10.004, 1.879, 17.926], [9.636, 0.831, 12.002], [1.982, 4.884, 14.575], [9.874, 2.497, 20.884], [9.22, 9.438, 12.169], [5.388, 1.073, 17.877], [9.769, 9.681, 17.606], [8.614, 0.683, 17.519], [1.66, 1.244, 15.629], [9.226, 5.731, 16.572], [5.282, 5.371, 16.643], [4.974, 9.889, 14.96], [9.624, 4.242, 15.283], [7.048, 7.475, 14.495], [6.504, 3.908, 19.57], [9.628, 1.788, 13.683], [8.232, 1.264, 15.812], [1.794, -0.088, 14.296], [8.367, 7.123, 13.184], [8.389, 10.558, 19.566]]}, "run_times": ["melt and quench of 2 cells with the learned potential PET-MAD, 64 runs (180 atoms): 2,666 to 7,675 s each on 4 vCPUs (AMD EPYC, Intel Xeon).", "r²SCAN relaxation, 128 runs (180 atoms): 144 to 955 s each on 16 vCPUs (AMD EPYC, Intel Xeon).", "HSE06 single point, 4 runs (180 atoms): 532 to 933 s each on 16 vCPUs (AMD EPYC)."]}